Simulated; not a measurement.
{"formula": "Mo2Co3Rh3", "space_group": "Amm2", "property": "relaxed structure and formation energy", "method": {"name": "r²SCAN", "program": "dft", "known_error": "On magnetic metals in our tests, it missed measured formation enthalpies by 0.08 eV per atom and volumes by 2% on average. Its competing phases and elements may have used any of our builds. Put on one zero, their energies agreed within 0.13 meV per atom in nine of ten, but about one magnetic run in fifty ended in another state."}, "notes": ["A learned potential took the relaxation's first steps, and DFT finished it. No distortion of lower symmetry was looked for, except any that an order of spins or orbitals brings, so the crystal may be unstable against one.", "The hull is built from a list of measured and predicted phases of these elements, in the same method. Most of those were relaxed by a learned potential and then loosely by DFT, which in a few left the potential's cell as it was.", "In our tests the cohesive energies of 22 transition metals missed by 0.4 eV per atom on average, and a compound carries its elements' errors in proportion.", "The states at the Fermi level are averaged over about 0.1 eV.", "A label such as Mo1 counts that element's sites, in the structure's order.", "The formation energy is relative to bcc Mo, ferromagnetic fcc Co (lower in r²SCAN than its usual form) and fcc Rh.", "Our list of phases has no other structure of this formula, so none was compared.", "r²SCAN puts the magnetic metals Cr, Fe and Co too low in energy beside many of their compounds, so one that has been made can seem unstable, most of all where that element is among its competing phases. In our tests, the formation energies of CoSb, Co₂P, Zr₂Co, HfCo₂, FeGe, FeSi and Cr₃Si lay about 0.1 to 0.2 eV per atom above measured ones, but those of Pt's alloys with Cr or Fe (CrPt₃, FePt, FePt₃ and Fe₃Pt) lay about as far below.", "r²SCAN can give a metal moments that are too large, or that the real one lacks, and can choose the wrong order."], "structure": {"cell": {"a": 4.268, "b": 5.334, "c": 9.124}, "sites": [["Mo", "2a", 0, 0, 0], ["Mo", "2b", 0.5, 0, 0.3356], ["Co", "2a", 0, 0, 0.4964], ["Co", "4e", 0.5, 0.2444, 0.5787], ["Rh", "2b", 0.5, 0, 0.8317], ["Rh", "4d", 0, 0.2485, 0.7416]], "relaxed_in": "r²SCAN", "before_relaxation": {"source": "a calculated one from the Open Quantum Materials Database", "space_group": "Amm2", "cell": {"a": 4.257, "b": 5.356, "c": 9.181}, "sites": [["Mo", "2a", 0, 0, 0], ["Mo", "2b", 0.5, 0, 0.3387], ["Co", "2a", 0, 0, 0.4981], ["Co", "4e", 0.5, 0.244, 0.5761], ["Rh", "2b", 0.5, 0, 0.8288], ["Rh", "4d", 0, 0.2493, 0.7415]]}}, "values": {"formation_energy_eV_per_atom": -0.059, "energy_above_hull_meV_per_atom": 85, "cohesive_energy_eV_per_atom": 5.28, "band_gap_eV": 0.0, "states_at_fermi_level_per_eV_per_atom": 0.73, "unenhanced_sommerfeld_coefficient_mJ_per_K2_per_mol_of_atoms": 1.71, "density_g_per_cm3": 10.83, "volume_Å3_per_atom": 12.98, "magnetic_order": "antiferromagnetic", "kind_of_order_is_decided_in_this_method": true, "net_moment_μB_per_formula_unit": 0.0, "dimensions_of_bonding": 3, "is_polar": true, "nearest_neighbours_Å": {"Mo–Co": 2.57, "Mo–Rh": 2.58}, "neighbours": {"Mo1": "6 Rh (2 at 2.58, 2 at 2.63 and 2 at 2.70 Å) and 6 Co (4 at 2.63 and 2 at 2.67 Å) [anticuboctahedron]", "Mo2": "6 Co (2 at 2.57, 2 at 2.59 and 2 at 2.71 Å) and 6 Rh (4 at 2.66 and 2 at 2.67 Å) [anticuboctahedron]", "Co1": "4 Mo (2 at 2.59 and 2 at 2.67 Å), 4 Rh (2 at 2.60 and 2 at 2.68 Å) and 4 Co at 2.61 Å [anticuboctahedron]", "Co2": "4 Mo (1 at 2.57, 2 at 2.63 and 1 at 2.71 Å), 4 Rh (2 at 2.60, 1 at 2.63 and 1 at 2.65 Å) and 4 Co (3 at 2.61 and 1 at 2.73 Å) [anticuboctahedron]", "Rh1": "4 Mo (2 at 2.63 and 2 at 2.67 Å), 4 Co (2 at 2.63 and 2 at 2.65 Å) and 4 Rh at 2.64 Å [anticuboctahedron]", "Rh2": "4 Mo (1 at 2.58, 2 at 2.66 and 1 at 2.70 Å), 4 Co (3 at 2.60 and 1 at 2.68 Å) and 4 Rh (2 at 2.64, 1 at 2.65 and 1 at 2.68 Å) [anticuboctahedron]"}, "shortest_distances_of_other_pairs_Å": {"Mo–Mo": 3.73}, "lowest_mixture_of_other_formulas": [{"formula": "MoRh2", "space_group": "Pnma", "share_of_atoms": 0.562, "formation_energy_eV_per_atom": -0.256, "structure_is_from": "Alexandria"}, {"formula": "Co", "share_of_atoms": 0.375}, {"formula": "Mo", "share_of_atoms": 0.062}], "energy_above_that_mixture_meV_per_atom": 85}, "run_times": {"relaxation_and_ground_state": ["The learned potential PET-OMat, first guess at the structure, which DFT may not use (8 atoms): 9 s on 4 vCPUs (AMD EPYC).", "r²SCAN single point, 2 runs (8 atoms, spin-polarised): 59 s (96 k-points) and 1.9 min (420 k-points, light settings) on 4 vCPUs (Intel Xeon).", "r²SCAN relaxation, 3 runs (spin-polarised): from 23 s (8 atoms, 360 k-points, 6 steps) to 50 s (16 atoms, 180 k-points, 5 steps) on 16 vCPUs (Intel Xeon), summing to 1.8 min.", "r²SCAN single point, 6 runs (8 atoms, light settings): from 23 s (420 k-points) to 58 s (420 k-points, spin-polarised) on 4 vCPUs (Intel Xeon), summing to 4.2 min.", "r²SCAN single point, 12 runs (spin-polarised): from 10 s (8 atoms, 864 k-points) to 88 s (16 atoms, 210 k-points, light settings) on 16 vCPUs, summing to 9.6 min.", "r²SCAN single point with band energies (16 atoms, 432 k-points, bands at 210 k-points, spin-polarised): 1.9 min on 16 vCPUs (Intel Xeon).", "Together these used 4.0 vCPU-hours."]}}